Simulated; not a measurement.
{"formula": "Ba6PtAgAu2", "space_group": "R3", "property": "relaxed structure and formation energy", "method": {"name": "r²SCAN", "program": "our DFT code", "known_error": "On alloys and other crystals with few anions or none in our tests, it missed measured formation enthalpies by 0.05 eV per atom and volumes by 1.5% on average. Its competing phases and elements may have used any of our builds. Put on one zero, their energies agreed within 0.13 meV per atom in nine of ten, but about one magnetic run in fifty ended in another state."}, "notes": ["A learned potential took the relaxation's first steps, and DFT finished it. No distortion of lower symmetry was looked for, except any that an order of spins or orbitals brings, so the crystal may be unstable against one.", "The values with spin–orbit coupling rest on a further run, with no atom moved. All the others leave it out. In our tests on six compounds, our DFT code and VASP differed by 0.01 eV per atom on average in the coupling's effect on the formation energy.", "The hull is built from a list of measured and predicted phases of these elements, in the same method. Most of those were relaxed by a learned potential and then loosely by DFT, which in a few left the potential's cell as it was.", "In our tests the cohesive energies of 22 transition metals missed by 0.4 eV per atom on average, and a compound carries its elements' errors in proportion.", "The states at the Fermi level are averaged over about 0.1 eV.", "A label such as Ba1 counts that element's sites, in the structure's order.", "The formation energy is relative to bcc Ba, fcc Pt, fcc Ag and fcc Au.", "Our list of phases has no other structure of this formula, so none was compared."], "structure": {"cell": {"a": 8.122, "c": 22.843}, "sites": [["Ba", "9b", 0.0038, 0.3238, 0], ["Ba", "9b", 0.0055, 0.6919, 0.8396], ["Pt", "3a", 0, 0, 0.923], ["Ag", "3a", 0, 0, 0.4221], ["Au", "3a", 0, 0, 0.2527], ["Au", "3a", 0, 0, 0.7454]], "relaxed_in": "r²SCAN", "before_relaxation": {"source": "a calculated one from the Alexandria database", "space_group": "R3", "cell": {"a": 8.189, "c": 22.963}, "sites": [["Ba", "9b", 0.0021, 0.3223, 0], ["Ba", "9b", 0.0055, 0.6899, 0.8396], ["Pt", "3a", 0, 0, 0.9223], ["Ag", "3a", 0, 0, 0.4216], ["Au", "3a", 0, 0, 0.2533], ["Au", "3a", 0, 0, 0.7458]]}}, "values": {"formation_energy_eV_per_atom": -0.566, "energy_above_hull_meV_per_atom": 36, "cohesive_energy_eV_per_atom": 3.33, "band_gap_eV": 0.0, "states_at_fermi_level_per_eV_per_atom": 0.64, "unenhanced_sommerfeld_coefficient_mJ_per_K2_per_mol_of_atoms": 1.5, "density_g_per_cm3": 5.81, "volume_Å3_per_atom": 43.5, "magnetic_order": "none", "formation_energy_with_spin_orbit_eV_per_atom": -0.546, "band_gap_with_spin_orbit_eV": 0.0, "states_at_fermi_level_with_spin_orbit_per_eV_per_atom": 0.65, "dimensions_of_bonding": 3, "is_polar": true, "nearest_neighbours_Å": {"Ba–Pt": 3.15, "Ba–Au": 3.3, "Ba–Ag": 3.4}, "neighbours": {"Ba1": "1 Pt at 3.15 Å, 2 Au at 3.30 and 3.31 Å and 1 Ag at 3.40 Å", "Ba2": "1 Pt at 3.16 Å, 2 Au at 3.32 Å and 1 Ag at 3.43 Å", "Pt": "6 Ba (3 at 3.15 and 3 at 3.16 Å) [octahedron]", "Ag": "6 Ba (3 at 3.40 and 3 at 3.43 Å)", "Au1": "6 Ba (3 at 3.30 and 3 at 3.32 Å) [octahedron, angles 84 to 93°]", "Au2": "6 Ba (3 at 3.31 and 3 at 3.32 Å) [octahedron, angles 82 to 93°]"}, "shortest_distances_of_other_pairs_Å": {"Ag–Au": 3.87}, "lowest_mixture_of_other_formulas": [{"formula": "Ba3Pt", "space_group": "R-3", "share_of_atoms": 0.4, "formation_energy_eV_per_atom": -0.579, "structure_is_from": "our own calculations"}, {"formula": "Ba4AgAu3", "space_group": "Pm", "share_of_atoms": 0.4, "formation_energy_eV_per_atom": -0.66, "structure_is_from": "OQMD"}, {"formula": "Ba2AgAu", "space_group": "Pmc2_1", "share_of_atoms": 0.2, "formation_energy_eV_per_atom": -0.529, "structure_is_from": "OQMD"}], "energy_above_that_mixture_meV_per_atom": 36}, "notes_on_the_results": {"notes": ["No lower state came from starting with parallel spins."]}, "run_times": {"relaxation_and_ground_state": ["The learned potential PET-MAD, first guess at the structure, which DFT may not use (10 atoms): 12 s on 4 vCPUs (AMD EPYC).", "Our DFT code, r²SCAN single point, 2 runs (10 atoms): 22 s (98 k-points, light settings) and 34 s (25 k-points, spin-polarised) on 4 vCPUs (AMD EPYC).", "Our DFT code, r²SCAN single point, 2 runs (10 atoms, 98 k-points, spin-polarised, light settings): 12 to 13 s each on 16 vCPUs (AMD EPYC).", "Our DFT code, r²SCAN relaxation, 2 runs (10 atoms): 18 s (6×6×6 k-mesh, 2 steps) and 19 s (98 k-points, 6 steps) on 16 vCPUs (AMD EPYC).", "Our DFT code, r²SCAN single point with band energies (10 atoms, 100 k-points, bands at 90 k-points): 27 s on 16 vCPUs (AMD EPYC).", "Our DFT code, r²SCAN single point with density of states (10 atoms, 4×4×4 k-mesh, 8×8×8 k-mesh for the density of states): 18 s on 16 vCPUs (AMD EPYC).", "Our DFT code, r²SCAN+SOC single point with density of states (10 atoms, 4×4×4 k-mesh, 8×8×8 k-mesh for the density of states): 64 s on 16 vCPUs (AMD EPYC).", "Together these used 50 vCPU-minutes."]}}